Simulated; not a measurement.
{"formula": "MgO", "space_group": "P6_3mc", "property": "orbital make-up of the electronic states", "method": {"name": "r²SCAN, with Löwdin's projections of the states", "program": "our DFT code", "known_error": "In our tests on 61 crystals, our DFT code and VASP agreed within 0.05 eV on a centre and 1 point on a share nine times in ten, but another choice of orbitals often changes a share by 10 to 60% of itself, and typically moves a centre by 0.1 eV, or by 0.3 for an early metal's d and 0.7 for a metal's p."}, "notes": ["Our DFT code projects the states on free atoms' orbitals, made orthogonal by Löwdin's method, and our own script averages over energy, so counts and shares are approximate.", "A shell's centre is the mean energy of the middle 80% of its filled states, over all its element's atoms, and its marks are the means around their 10% and 90% points. Its count includes its share of the bonds, so a formally empty shell has one too.", "What a shell has below the lowest energy that is counted, as in the 2s bands of N, O and F, is left out, so its count can be short.", "Energies are from the valence-band top, and states are counted down to −12 eV. A shell may have gaps between its marks, so its centre is a mean and needn't be a level. Weight in a distant band can pull a mark far out, and the centre too.", "The shares of the highest filled and the lowest empty state are means over any states that are degenerate with them. Those within 0.3 eV can differ, since a flatter band nearby can outweigh that state.", "The remaining notes are on the crystal's structure and ground state.", "The gap in r²SCAN is typically 20 to 30% too narrow, by our tests."], "caution": "Some of these results are doubtful; see the notes after them.", "structure": {"cell": {"a": 3.289, "c": 5.031}, "sites": [["Mg", "2b", "1/3", "2/3", 0], ["O", "2b", "1/3", "2/3", 0.3951]], "relaxed_in": "r²SCAN", "starting_structure": "a calculated one from the Open Quantum Materials Database"}, "values": {"filled_shells": {"O 2p": {"electrons_per_atom": 5.5, "centre_eV": -1.32, "lower_mark_eV": -2.7, "upper_mark_eV": -0.4}}, "shares_within_0.3_eV_of_the_valence_band_top_percent": {"O 2p": 98, "the rest": 2}, "shares_within_0.3_eV_of_the_conduction_band_bottom_percent": {"O 2p": 3, "the rest": 97}, "shares_of_the_highest_filled_state_percent": {"O 2p": 99, "the rest": 1}, "shares_of_the_lowest_empty_state_percent": {"the rest": 100}}, "ground_state": {"method": "r²SCAN", "program": "our DFT code", "energy_above_hull_meV_per_atom": 114, "magnetic_order": "none"}, "notes_on_the_results": {"notes": ["The rest of the states lies in shells that aren't named, such as most elements' outer s, or in no orbital, as between the atoms. At the conduction-band bottom it is so large that the named shells are a poor description. Most metals' empty p shells aren't projected on, so their neighbours' counts and shares take in part of that weight.", "The remaining notes are on the crystal's structure and ground state.", "The crystal lies 114 meV per atom above another structure of this formula, a measured one (COD 9006768) in space group Fm-3m."]}, "run_times": {"this_property": ["Our DFT code, r²SCAN single point with density of states (4 atoms, 405 k-points, 3,971-point k-mesh for the density of states): 9 s on 4 vCPUs (AMD EPYC)."]}}